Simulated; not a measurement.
{"formula": "LaCuHf2N4", "space_group": "Cmcm", "property": "point defect", "of": {"defect": "Nb on Hf's site"}, "method": {"name": "HSE06 supercell at one k-point, with the atoms held where r²SCAN left them after a search in PBEsol, and corrected for its size", "program": "VASP 6.6.1, with our DFT code for the band gap and the permittivities, and pydefect 0.10.1 for the correction"}, "notes": ["Each charge's spin was chosen at a k-point that splits degenerate levels, and in PBEsol unless another came close there, so a higher one may be the true one. Only the nearest neighbours are listed, so longer bonds may be left out."], "caution": "Some of these results are doubtful; see the notes after them.", "values": {"host_band_gap_eV": 1.01, "stable_charges": [1, 0, -1], "transition_levels": [{"charges": "+1/0", "above_valence_band_eV": 0.79, "below_conduction_band_eV": 0.22}, {"charges": "0/-1", "above_valence_band_eV": 0.92, "below_conduction_band_eV": 0.09}]}, "structure": {"cell": {"a": 3.302, "b": 10.955, "c": 11.208}, "sites": [["La", "4c", 0, 0.1028, 0.25], ["Cu", "4c", 0, 0.8375, 0.25], ["Hf", "8f", 0, 0.3657, 0.0556], ["N", "4a", 0, 0, 0], ["N", "4c", 0, 0.4417, 0.25], ["N", "8f", 0, 0.2634, 0.6051]], "relaxed_in": "r²SCAN", "starting_structure": "a calculated one from the Alexandria database"}, "ground_state": {"method": "r²SCAN", "program": "our DFT code", "energy_above_hull_meV_per_atom": 38, "magnetic_order": "none"}, "notes_on_the_results": {"notes": ["Charges from +1 to −1 were calculated, in a supercell of 80 atoms whose images lie 9.9 Å apart. There, at one mean-value k-point, away from Γ, VASP relaxed ten defect structures with PBEsol, and then, with r²SCAN, the best at each charge that the defect held. A relaxation stops, often at its first step in the second functional, once it is predicted to gain under 4 meV more in the first or 8 meV in the second, and that gain is counted. One that runs out of steps may have up to 50 meV left. The size correction (after Kumagai and Oba) uses a static permittivity of 37 to 90 by axis, from our DFT code's perturbation theory with r²SCAN. That functional gives this crystal a direct gap of only 0.50 eV, so the permittivity is a rough one, from a coarse k-mesh that avoids the points of high symmetry.", "VASP then ran HSE06 on three of the defect's structures and on the perfect cell, with the atoms held. Those are the states that were stable in r²SCAN or might become so, with any other spin that lay lowest in PBEsol but that neither of the two could hold, and the hybrid hasn't tested any other charge. The valence-band top is the perfect cell's highest level, moved by r²SCAN's step from its k-point to the true top, and the gap of 1.0 eV is HSE06's by our DFT code. These values leave out spin–orbit coupling, which hardly changes the ground state's gap.", "As the Fermi level rises through the gap, the defect's charge goes from +1 to 0, then −1. (+1/0) lies 0.79 eV above the valence-band top and 0.22 eV below the conduction-band bottom. (0/−1) lies 0.92 eV above the valence-band top and 0.09 eV below the conduction-band bottom.", "Counting from the valence-band top, the study from r²SCAN's energies, in the same gap, has (+1/0) at 0.86 eV; (0/−1) at 0.98 eV.", "At a charge of +1, it has 6 N at 2.06 to 2.35 Å, where Hf had 6 N at 2.12 to 2.33 Å. At a charge of 0, with one unpaired electron and 63% of the atoms' spin on one Nb, it has 6 N at 2.04 to 2.35 Å, where Hf had 6 N at 2.12 to 2.33 Å. At a charge of −1, it has 6 N at 2.03 to 2.36 Å, where Hf had 6 N at 2.12 to 2.33 Å.", "Where Nb has a partly filled d or f shell, its levels are less sure, since its structures and spins come from semilocal functionals, and a hybrid too can misplace such a shell. Not every starting structure settled in the search for a distortion that traps an electron at a charge of +1, so a lower state at a charge of 0 may have been missed.", "The charge 0 is stable by only 0.07 eV, which is within this method's error, so it may not be stable at all. The level (0/−1) lies so near the conduction-band bottom that the charge −1 may not be stable.", "The remaining notes are on the crystal's structure and ground state.", "In r²SCAN, a gap as narrow as this crystal's is often half the real one, or less."], "on_the_method": {"known_error": "Twenty donors' levels were 0.13 eV from measured ones on average, but the eight deeper than 0.1 eV were 0.3 off and the worst 1.2."}}, "run_times": {"this_property": ["Our DFT code, r²SCAN single point (16 atoms, 48 k-points): 12 s on 4 vCPUs (AMD EPYC).", "Our DFT code, HSE06 single point with band energies (16 atoms, 96 k-points, bands at 2 k-points): 3.9 min on 16 vCPUs (AMD EPYC).", "Our DFT code, r²SCAN single point with band energies (16 atoms, 96 k-points, bands at 4 k-points): 17 s on 4 vCPUs (AMD EPYC).", "Our DFT code, r²SCAN DFPT permittivity and Born charges with their ground state (16 atoms, 40 k-points): 3.6 min on 16 vCPUs (AMD EPYC).", "Our DFT code, r²SCAN DFPT Γ-point phonons with their ground state (16 atoms, 40 k-points): 23 min on 16 vCPUs (AMD EPYC).", "pydefect, finite-size charge corrections, 12 runs: 2 to 4 s each on 4 vCPUs, summing to 30 s.", "Its runs, timed or not, include those on the perfect crystal, and the semilocal search for the defect's structures."]}}